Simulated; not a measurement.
{"series": "F at the O vacancy of amorphous SiO₂ in a stack of amorphous La₂O₃ on amorphous SiO₂, by its depth at interface 1, amorphous La₂O₃ under amorphous SiO₂", "what_changes": "its depth, and with it the local bonds and strain, which differ from site to site", "about": "These values are gathered from the members' own records, and the series may have further members that aren't given here. A pair of members is compared in the methods that have both. The methods disagree on it if two put it in opposite orders, each by more than any stated margin, and it's otherwise too close to tell if one is within that margin. Signs are counted likewise. A percentage is null where the mean size is within the margin. Agreement between methods doesn't show that they're right.", "quantities": [{"quantity": "the binding energy against the free atoms or radicals, in eV, with the Fermi level at mid-gap in amorphous La₂O₃", "methods_and_checks": ["Plane-wave PAW DFT, with waves that fade out about a cutoff of 510 eV and end at 561, the one k-point (¼, ¼, ¼) and 0.01 eV of Gaussian smearing. The meta-GGA r²SCAN and the screened hybrid HSE06 each relaxed all the atoms, at a fixed lattice. The learned potential PET-MAD proposed the forms. Each defect is in its lowest held charge, and a group such as OH is whole unless a note says otherwise. A layer's band edges are calculated apart, in the same functional on a k-mesh, and lined up by the potential at its inner atoms. They are the bulk material's, and lack a thin layer's confinement, though a monolayer's are those of the lone sheet. A crystal's have r²SCAN's shift from spin–orbit coupling, which nothing else has, and a glass's lie in the tails of its bands. Against 10 measured activation energies of H₂'s reaction with dangling bonds and of the H's loss, with zero-point terms, HSE06 was 0.35 eV off on average (16% of their size). That missed our marks, but beat predicting no change between like cases. The others' mean misses were: HISS 0.36 eV (17%), r²SCAN 0.39 eV (18%). At the Si and Ge of a channel, its barriers counted from H₂ in the gas were on average 0.33 eV too low (21%), and its energies to free an H atom 0.48 eV too high (18%). Some of the measured barriers count from H₂ dissolved in the oxide, which could move that first error by 0.1 eV (6%) either way. Those are all in Si, SiGe, SiC or SiO₂, and no other material's, passivant's or step's energy was checked. r²SCAN's anharmonic X–H stretches were on average 2.6% from 12 measured ones, some of them on free surfaces. That failed our check, as it did no better between like cases than predicting no change. Against 10 measured levels of dangling bonds at Si and SiC under SiO₂, HSE06 was 0.58 eV off on average (28% of the gap). That failed our check, as it did no better between like cases than predicting no change. On Si its +1/0 levels were on average 0.31 eV too low (28%), and its 0/−1 levels 0.13 eV too high (12%). On SiC those of a C adatom over a second-layer C, which may not be the measured centre, were 2.01 eV too high (62%). Against 46 measured levels of main-group defects in bulk crystals, placed in the middle of such stacks' channels, HSE06 gave a value for 43, and was 0.13 eV off on average (7% of the gap). That missed our marks, but beat predicting no change between like cases. Against 24 measured levels of transition metals placed likewise, HSE06 was 0.18 eV off on average (13% of the gap). That passed our check. Against 9 measured levels in insulators, which are less surely assigned, HSE06 gave a value for 7, and was 0.54 eV off on average (8% of the insulator's calculated gap), mostly too low. That missed our marks, but beat predicting no change between like cases. Against 36 measured valence offsets at insulators, HSE06 was 0.73 eV off on average (36% of their size), mostly too low. That missed our marks, but beat predicting no change between like cases. HSE06's isotropic hyperfine couplings were a median of 22% from 9 measured ones. That missed our marks, but beat predicting no change between like cases."], "members": [{"member": "at a depth of -0.5 Å (O64, which was bonded to two La and one Si)", "note": "At mid-gap HSE06 has the charge 0 when bare, and +1 with the passivant. Bare: In r²SCAN charge +2 lies 3.99 eV lower, by its relaxation alone, once the defect has moved to a site nearby, which isn't counted here. Bare: In charge 0 the atoms ended in different forms in HSE06 and r²SCAN, so part of their difference is one of structure. With the passivant: In HSE06 these atoms have left their sites in the clean stack, by up to 2.1 Å: in charge 0 and −1, F196. The energies and levels of such a charge include that rearrangement. With the passivant: In charge 0 the atoms ended in different forms in HSE06 and r²SCAN, so part of their difference is one of structure.", "r²SCAN": 6.59}, {"member": "at a depth of 0.3 Å (O42, which was bonded to two La and one Si)", "note": "At mid-gap HSE06 has the charge +2 when bare, and +1 with the passivant. Bare: In HSE06's charge +2 the atoms that have moved or rebonded reach nearly or right across the cell, so that form may need its own periodic images. Bare: In charge +2 and +1 the atoms ended in different forms in HSE06 and r²SCAN, so part of their difference is one of structure. With the passivant: In HSE06 these atoms have left their sites in the clean stack, by up to 2.0 Å: in charge −1, F196. The energies and levels of such a charge include that rearrangement.", "HSE06": 6.57, "HISS": 6.69, "r²SCAN": 6.81}]}, {"quantity": "the energy that passivation takes up, in eV, with atoms exchanged with their elements and the Fermi level at mid-gap in amorphous La₂O₃", "methods_and_checks": ["Plane-wave PAW DFT, with waves that fade out about a cutoff of 510 eV and end at 561, the one k-point (¼, ¼, ¼) and 0.01 eV of Gaussian smearing. The meta-GGA r²SCAN and the screened hybrid HSE06 each relaxed all the atoms, at a fixed lattice. The learned potential PET-MAD proposed the forms. Each defect is in its lowest held charge, and a group such as OH is whole unless a note says otherwise. A layer's band edges are calculated apart, in the same functional on a k-mesh, and lined up by the potential at its inner atoms. They are the bulk material's, and lack a thin layer's confinement, though a monolayer's are those of the lone sheet. A crystal's have r²SCAN's shift from spin–orbit coupling, which nothing else has, and a glass's lie in the tails of its bands. Against 10 measured activation energies of H₂'s reaction with dangling bonds and of the H's loss, with zero-point terms, HSE06 was 0.35 eV off on average (16% of their size). That missed our marks, but beat predicting no change between like cases. The others' mean misses were: HISS 0.36 eV (17%), r²SCAN 0.39 eV (18%). At the Si and Ge of a channel, its barriers counted from H₂ in the gas were on average 0.33 eV too low (21%), and its energies to free an H atom 0.48 eV too high (18%). Some of the measured barriers count from H₂ dissolved in the oxide, which could move that first error by 0.1 eV (6%) either way. Those are all in Si, SiGe, SiC or SiO₂, and no other material's, passivant's or step's energy was checked. r²SCAN's anharmonic X–H stretches were on average 2.6% from 12 measured ones, some of them on free surfaces. That failed our check, as it did no better between like cases than predicting no change. Against 10 measured levels of dangling bonds at Si and SiC under SiO₂, HSE06 was 0.58 eV off on average (28% of the gap). That failed our check, as it did no better between like cases than predicting no change. On Si its +1/0 levels were on average 0.31 eV too low (28%), and its 0/−1 levels 0.13 eV too high (12%). On SiC those of a C adatom over a second-layer C, which may not be the measured centre, were 2.01 eV too high (62%). Against 46 measured levels of main-group defects in bulk crystals, placed in the middle of such stacks' channels, HSE06 gave a value for 43, and was 0.13 eV off on average (7% of the gap). That missed our marks, but beat predicting no change between like cases. Against 24 measured levels of transition metals placed likewise, HSE06 was 0.18 eV off on average (13% of the gap). That passed our check. Against 9 measured levels in insulators, which are less surely assigned, HSE06 gave a value for 7, and was 0.54 eV off on average (8% of the insulator's calculated gap), mostly too low. That missed our marks, but beat predicting no change between like cases. Against 36 measured valence offsets at insulators, HSE06 was 0.73 eV off on average (36% of their size), mostly too low. That missed our marks, but beat predicting no change between like cases. HSE06's isotropic hyperfine couplings were a median of 22% from 9 measured ones. That missed our marks, but beat predicting no change between like cases."], "members": [{"member": "at a depth of -0.5 Å (O64, which was bonded to two La and one Si)", "note": "At mid-gap HSE06 has the charge 0 when bare, and +1 with the passivant. Bare: In r²SCAN charge +2 lies 3.99 eV lower, by its relaxation alone, once the defect has moved to a site nearby, which isn't counted here. Bare: In charge 0 the atoms ended in different forms in HSE06 and r²SCAN, so part of their difference is one of structure. With the passivant: In HSE06 these atoms have left their sites in the clean stack, by up to 2.1 Å: in charge 0 and −1, F196. The energies and levels of such a charge include that rearrangement. With the passivant: In charge 0 the atoms ended in different forms in HSE06 and r²SCAN, so part of their difference is one of structure."}, {"member": "at a depth of 0.3 Å (O42, which was bonded to two La and one Si)", "note": "At mid-gap HSE06 has the charge +2 when bare, and +1 with the passivant. Bare: In HSE06's charge +2 the atoms that have moved or rebonded reach nearly or right across the cell, so that form may need its own periodic images. Bare: In charge +2 and +1 the atoms ended in different forms in HSE06 and r²SCAN, so part of their difference is one of structure. With the passivant: In HSE06 these atoms have left their sites in the clean stack, by up to 2.0 Å: in charge −1, F196. The energies and levels of such a charge include that rearrangement.", "HSE06": -5.79, "HISS": -6.04, "r²SCAN": -5.95}]}, {"quantity": "the level +1/0 with the passivant, in eV over the valence edge of amorphous La₂O₃", "methods_and_checks": ["Plane-wave PAW DFT, with waves that fade out about a cutoff of 510 eV and end at 561, the one k-point (¼, ¼, ¼) and 0.01 eV of Gaussian smearing. The meta-GGA r²SCAN and the screened hybrid HSE06 each relaxed all the atoms, at a fixed lattice. The learned potential PET-MAD proposed the forms. Each defect is in its lowest held charge, and a group such as OH is whole unless a note says otherwise. A layer's band edges are calculated apart, in the same functional on a k-mesh, and lined up by the potential at its inner atoms. They are the bulk material's, and lack a thin layer's confinement, though a monolayer's are those of the lone sheet. A crystal's have r²SCAN's shift from spin–orbit coupling, which nothing else has, and a glass's lie in the tails of its bands. Against 10 measured activation energies of H₂'s reaction with dangling bonds and of the H's loss, with zero-point terms, HSE06 was 0.35 eV off on average (16% of their size). That missed our marks, but beat predicting no change between like cases. The others' mean misses were: HISS 0.36 eV (17%), r²SCAN 0.39 eV (18%). At the Si and Ge of a channel, its barriers counted from H₂ in the gas were on average 0.33 eV too low (21%), and its energies to free an H atom 0.48 eV too high (18%). Some of the measured barriers count from H₂ dissolved in the oxide, which could move that first error by 0.1 eV (6%) either way. Those are all in Si, SiGe, SiC or SiO₂, and no other material's, passivant's or step's energy was checked. r²SCAN's anharmonic X–H stretches were on average 2.6% from 12 measured ones, some of them on free surfaces. That failed our check, as it did no better between like cases than predicting no change. Against 10 measured levels of dangling bonds at Si and SiC under SiO₂, HSE06 was 0.58 eV off on average (28% of the gap). That failed our check, as it did no better between like cases than predicting no change. On Si its +1/0 levels were on average 0.31 eV too low (28%), and its 0/−1 levels 0.13 eV too high (12%). On SiC those of a C adatom over a second-layer C, which may not be the measured centre, were 2.01 eV too high (62%). Against 46 measured levels of main-group defects in bulk crystals, placed in the middle of such stacks' channels, HSE06 gave a value for 43, and was 0.13 eV off on average (7% of the gap). That missed our marks, but beat predicting no change between like cases. Against 24 measured levels of transition metals placed likewise, HSE06 was 0.18 eV off on average (13% of the gap). That passed our check. Against 9 measured levels in insulators, which are less surely assigned, HSE06 gave a value for 7, and was 0.54 eV off on average (8% of the insulator's calculated gap), mostly too low. That missed our marks, but beat predicting no change between like cases. Against 36 measured valence offsets at insulators, HSE06 was 0.73 eV off on average (36% of their size), mostly too low. That missed our marks, but beat predicting no change between like cases. HSE06's isotropic hyperfine couplings were a median of 22% from 9 measured ones. That missed our marks, but beat predicting no change between like cases."], "members": [{"member": "at a depth of -0.5 Å (O64, which was bonded to two La and one Si)", "note": "In HSE06 these two charges are never the lowest together. Bare: In r²SCAN charge +2 lies 3.99 eV lower, by its relaxation alone, once the defect has moved to a site nearby, which isn't counted here. Bare: In charge 0 the atoms ended in different forms in HSE06 and r²SCAN, so part of their difference is one of structure. With the passivant: In HSE06 these atoms have left their sites in the clean stack, by up to 2.1 Å: in charge 0 and −1, F196. The energies and levels of such a charge include that rearrangement. With the passivant: In charge 0 the atoms ended in different forms in HSE06 and r²SCAN, so part of their difference is one of structure.", "HSE06": 4.56, "HISS": 5.11, "TASK": 4.41, "r²SCAN": 3.78}, {"member": "at a depth of 0.3 Å (O42, which was bonded to two La and one Si)", "note": "In HSE06 these two charges are never the lowest together. Bare: In charge +2 and +1 the atoms ended in different forms in HSE06 and r²SCAN, so part of their difference is one of structure. With the passivant: In HSE06 these atoms have left their sites in the clean stack, by up to 2.0 Å: in charge −1, F196. The energies and levels of such a charge include that rearrangement.", "HSE06": 4.56, "HISS": 5.1, "TASK": 4.07, "r²SCAN": 3.73}], "agreement": {"margin": 0.05, "HISS against HSE06": {"on_each_member's_sign": {"agree": 2, "disagree": 0}, "on_each_pair's_order": {"agree": 0, "disagree": 0, "too_close_to_tell": 1}, "mean_difference": 0.545, "mean_absolute_difference_as_percent_of_the_mean_size": 12.0, "mean_absolute_difference_in_changes_between_members_as_percent_of_their_mean_size": null}, "TASK against HSE06": {"on_each_member's_sign": {"agree": 2, "disagree": 0}, "on_each_pair's_order": {"agree": 0, "disagree": 0, "too_close_to_tell": 1}, "mean_difference": -0.32, "mean_absolute_difference_as_percent_of_the_mean_size": 7.0, "mean_absolute_difference_in_changes_between_members_as_percent_of_their_mean_size": null}, "r²SCAN against HSE06": {"on_each_member's_sign": {"agree": 2, "disagree": 0}, "on_each_pair's_order": {"agree": 0, "disagree": 0, "too_close_to_tell": 1}, "mean_difference": -0.805, "mean_absolute_difference_as_percent_of_the_mean_size": 17.7, "mean_absolute_difference_in_changes_between_members_as_percent_of_their_mean_size": null}}}, {"quantity": "the level +1/−1 with the passivant, in eV over the valence edge of amorphous La₂O₃", "methods_and_checks": ["Plane-wave PAW DFT, with waves that fade out about a cutoff of 510 eV and end at 561, the one k-point (¼, ¼, ¼) and 0.01 eV of Gaussian smearing. The meta-GGA r²SCAN and the screened hybrid HSE06 each relaxed all the atoms, at a fixed lattice. The learned potential PET-MAD proposed the forms. Each defect is in its lowest held charge, and a group such as OH is whole unless a note says otherwise. A layer's band edges are calculated apart, in the same functional on a k-mesh, and lined up by the potential at its inner atoms. They are the bulk material's, and lack a thin layer's confinement, though a monolayer's are those of the lone sheet. A crystal's have r²SCAN's shift from spin–orbit coupling, which nothing else has, and a glass's lie in the tails of its bands. Against 10 measured activation energies of H₂'s reaction with dangling bonds and of the H's loss, with zero-point terms, HSE06 was 0.35 eV off on average (16% of their size). That missed our marks, but beat predicting no change between like cases. The others' mean misses were: HISS 0.36 eV (17%), r²SCAN 0.39 eV (18%). At the Si and Ge of a channel, its barriers counted from H₂ in the gas were on average 0.33 eV too low (21%), and its energies to free an H atom 0.48 eV too high (18%). Some of the measured barriers count from H₂ dissolved in the oxide, which could move that first error by 0.1 eV (6%) either way. Those are all in Si, SiGe, SiC or SiO₂, and no other material's, passivant's or step's energy was checked. r²SCAN's anharmonic X–H stretches were on average 2.6% from 12 measured ones, some of them on free surfaces. That failed our check, as it did no better between like cases than predicting no change. Against 10 measured levels of dangling bonds at Si and SiC under SiO₂, HSE06 was 0.58 eV off on average (28% of the gap). That failed our check, as it did no better between like cases than predicting no change. On Si its +1/0 levels were on average 0.31 eV too low (28%), and its 0/−1 levels 0.13 eV too high (12%). On SiC those of a C adatom over a second-layer C, which may not be the measured centre, were 2.01 eV too high (62%). Against 46 measured levels of main-group defects in bulk crystals, placed in the middle of such stacks' channels, HSE06 gave a value for 43, and was 0.13 eV off on average (7% of the gap). That missed our marks, but beat predicting no change between like cases. Against 24 measured levels of transition metals placed likewise, HSE06 was 0.18 eV off on average (13% of the gap). That passed our check. Against 9 measured levels in insulators, which are less surely assigned, HSE06 gave a value for 7, and was 0.54 eV off on average (8% of the insulator's calculated gap), mostly too low. That missed our marks, but beat predicting no change between like cases. Against 36 measured valence offsets at insulators, HSE06 was 0.73 eV off on average (36% of their size), mostly too low. That missed our marks, but beat predicting no change between like cases. HSE06's isotropic hyperfine couplings were a median of 22% from 9 measured ones. That missed our marks, but beat predicting no change between like cases."], "members": [{"member": "at a depth of -0.5 Å (O64, which was bonded to two La and one Si)", "note": "Bare: In r²SCAN charge +2 lies 3.99 eV lower, by its relaxation alone, once the defect has moved to a site nearby, which isn't counted here. Bare: In charge 0 the atoms ended in different forms in HSE06 and r²SCAN, so part of their difference is one of structure. With the passivant: In HSE06 these atoms have left their sites in the clean stack, by up to 2.1 Å: in charge 0 and −1, F196. The energies and levels of such a charge include that rearrangement. With the passivant: In charge 0 the atoms ended in different forms in HSE06 and r²SCAN, so part of their difference is one of structure.", "HSE06": 3.43, "HISS": 3.98, "TASK": 3.3, "r²SCAN": 2.73}, {"member": "at a depth of 0.3 Å (O42, which was bonded to two La and one Si)", "note": "Bare: In charge +2 and +1 the atoms ended in different forms in HSE06 and r²SCAN, so part of their difference is one of structure. With the passivant: In HSE06 these atoms have left their sites in the clean stack, by up to 2.0 Å: in charge −1, F196. The energies and levels of such a charge include that rearrangement.", "HSE06": 3.72, "HISS": 4.28, "TASK": 3.36, "r²SCAN": 2.96}], "agreement": {"margin": 0.05, "HISS against HSE06": {"on_each_member's_sign": {"agree": 2, "disagree": 0}, "on_each_pair's_order": {"agree": 1, "disagree": 0}, "mean_difference": 0.555, "mean_absolute_difference_as_percent_of_the_mean_size": 15.5, "mean_absolute_difference_in_changes_between_members_as_percent_of_their_mean_size": 3.4}, "TASK against HSE06": {"on_each_member's_sign": {"agree": 2, "disagree": 0}, "on_each_pair's_order": {"agree": 1, "disagree": 0}, "mean_difference": -0.245, "mean_absolute_difference_as_percent_of_the_mean_size": 6.9, "mean_absolute_difference_in_changes_between_members_as_percent_of_their_mean_size": 79.3}, "r²SCAN against HSE06": {"on_each_member's_sign": {"agree": 2, "disagree": 0}, "on_each_pair's_order": {"agree": 1, "disagree": 0}, "mean_difference": -0.73, "mean_absolute_difference_as_percent_of_the_mean_size": 20.4, "mean_absolute_difference_in_changes_between_members_as_percent_of_their_mean_size": 20.7}}}, {"quantity": "the level 0/−1 with the passivant, in eV over the valence edge of amorphous La₂O₃", "methods_and_checks": ["Plane-wave PAW DFT, with waves that fade out about a cutoff of 510 eV and end at 561, the one k-point (¼, ¼, ¼) and 0.01 eV of Gaussian smearing. The meta-GGA r²SCAN and the screened hybrid HSE06 each relaxed all the atoms, at a fixed lattice. The learned potential PET-MAD proposed the forms. Each defect is in its lowest held charge, and a group such as OH is whole unless a note says otherwise. A layer's band edges are calculated apart, in the same functional on a k-mesh, and lined up by the potential at its inner atoms. They are the bulk material's, and lack a thin layer's confinement, though a monolayer's are those of the lone sheet. A crystal's have r²SCAN's shift from spin–orbit coupling, which nothing else has, and a glass's lie in the tails of its bands. Against 10 measured activation energies of H₂'s reaction with dangling bonds and of the H's loss, with zero-point terms, HSE06 was 0.35 eV off on average (16% of their size). That missed our marks, but beat predicting no change between like cases. The others' mean misses were: HISS 0.36 eV (17%), r²SCAN 0.39 eV (18%). At the Si and Ge of a channel, its barriers counted from H₂ in the gas were on average 0.33 eV too low (21%), and its energies to free an H atom 0.48 eV too high (18%). Some of the measured barriers count from H₂ dissolved in the oxide, which could move that first error by 0.1 eV (6%) either way. Those are all in Si, SiGe, SiC or SiO₂, and no other material's, passivant's or step's energy was checked. r²SCAN's anharmonic X–H stretches were on average 2.6% from 12 measured ones, some of them on free surfaces. That failed our check, as it did no better between like cases than predicting no change. Against 10 measured levels of dangling bonds at Si and SiC under SiO₂, HSE06 was 0.58 eV off on average (28% of the gap). That failed our check, as it did no better between like cases than predicting no change. On Si its +1/0 levels were on average 0.31 eV too low (28%), and its 0/−1 levels 0.13 eV too high (12%). On SiC those of a C adatom over a second-layer C, which may not be the measured centre, were 2.01 eV too high (62%). Against 46 measured levels of main-group defects in bulk crystals, placed in the middle of such stacks' channels, HSE06 gave a value for 43, and was 0.13 eV off on average (7% of the gap). That missed our marks, but beat predicting no change between like cases. Against 24 measured levels of transition metals placed likewise, HSE06 was 0.18 eV off on average (13% of the gap). That passed our check. Against 9 measured levels in insulators, which are less surely assigned, HSE06 gave a value for 7, and was 0.54 eV off on average (8% of the insulator's calculated gap), mostly too low. That missed our marks, but beat predicting no change between like cases. Against 36 measured valence offsets at insulators, HSE06 was 0.73 eV off on average (36% of their size), mostly too low. That missed our marks, but beat predicting no change between like cases. HSE06's isotropic hyperfine couplings were a median of 22% from 9 measured ones. That missed our marks, but beat predicting no change between like cases."], "members": [{"member": "at a depth of -0.5 Å (O64, which was bonded to two La and one Si)", "note": "In HSE06 these two charges are never the lowest together. Bare: In r²SCAN charge +2 lies 3.99 eV lower, by its relaxation alone, once the defect has moved to a site nearby, which isn't counted here. Bare: In charge 0 the atoms ended in different forms in HSE06 and r²SCAN, so part of their difference is one of structure. With the passivant: In HSE06 these atoms have left their sites in the clean stack, by up to 2.1 Å: in charge 0 and −1, F196. The energies and levels of such a charge include that rearrangement. With the passivant: In charge 0 the atoms ended in different forms in HSE06 and r²SCAN, so part of their difference is one of structure.", "HSE06": 2.29, "HISS": 2.84, "TASK": 2.18, "r²SCAN": 1.68}, {"member": "at a depth of 0.3 Å (O42, which was bonded to two La and one Si)", "note": "In HSE06 these two charges are never the lowest together. Bare: In charge +2 and +1 the atoms ended in different forms in HSE06 and r²SCAN, so part of their difference is one of structure. With the passivant: In HSE06 these atoms have left their sites in the clean stack, by up to 2.0 Å: in charge −1, F196. The energies and levels of such a charge include that rearrangement.", "HSE06": 2.87, "HISS": 3.47, "TASK": 2.64, "r²SCAN": 2.19}], "agreement": {"margin": 0.05, "HISS against HSE06": {"on_each_member's_sign": {"agree": 2, "disagree": 0}, "on_each_pair's_order": {"agree": 1, "disagree": 0}, "mean_difference": 0.575, "mean_absolute_difference_as_percent_of_the_mean_size": 22.3, "mean_absolute_difference_in_changes_between_members_as_percent_of_their_mean_size": 8.6}, "TASK against HSE06": {"on_each_member's_sign": {"agree": 2, "disagree": 0}, "on_each_pair's_order": {"agree": 1, "disagree": 0}, "mean_difference": -0.17, "mean_absolute_difference_as_percent_of_the_mean_size": 6.6, "mean_absolute_difference_in_changes_between_members_as_percent_of_their_mean_size": 20.7}, "r²SCAN against HSE06": {"on_each_member's_sign": {"agree": 2, "disagree": 0}, "on_each_pair's_order": {"agree": 1, "disagree": 0}, "mean_difference": -0.645, "mean_absolute_difference_as_percent_of_the_mean_size": 25.0, "mean_absolute_difference_in_changes_between_members_as_percent_of_their_mean_size": 12.1}}}]}